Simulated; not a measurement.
{"formula": "CaPtO3", "space_group": "Cmcm", "property": "the thermal expansion, the Grüneisen parameter, and the volume and bulk modulus when warm", "method": {"name": "quasi-harmonic phonons, starting from the crystal as relaxed in r²SCAN", "program": "The DFT code; the learned potential PET-OMAD; the learned potential PET-MAD; the learned potential PET-OMat", "settings": {"functional": "PBEsol", "axes": false}, "run_in": "PBEsol", "by_quantity": ["bulk modulus: PBEsol, Reuss's bound at 300 K, on the crystal relaxed again in that", "Grüneisen parameter: PBEsol, quasi-harmonic to first order, at 300 K, on the crystal relaxed again in that", "heat capacity: PBEsol, quasi-harmonic to first order, at constant pressure, with the electrons' part, if any, at 300 K, on the crystal relaxed again in that", "linear thermal expansion: PBEsol, quasi-harmonic to first order, at 300 K, on the crystal relaxed again in that; a mean over directions", "mean linear thermal expansion: PBEsol, quasi-harmonic to first order, on the crystal relaxed again in that; a mean over directions"], "in_general": "Phonons at a few wavevectors are calculated with the crystal pulled and pushed, after relaxing it in the chosen functional. Grüneisen's relation gives the expansion, at the volume of 0 K. Further anharmonicity and magnetic disorder are left out. For 50 simple crystals at 300 K, PBEsol and r²SCAN were typically 5–10% off measurement, and one time in ten a quarter off (Adachi, 2009; Corruccini and Gniewek, 1961; others). The DFT code gives the forces and stresses. Our own scripts take the compliance and the phonons by finite differences, and sum over the modes. Learned potentials, on structures that they relaxed, usually guide the choice of wavevectors and swelling.", "caveats": ["Learned potentials only chose its wavevectors and screened its stability.", "This first-order formula was chosen here over the full quasi-harmonic one because it matched measured expansions better, and this crystal may have been among those compared."]}, "caution": "Some of these results are doubtful; see the notes after them.", "structure": {"cell": {"a": 3.142, "b": 9.892, "c": 7.35}, "sites": [["Ca", "4c", 0, 0.2496, 0.25], ["Pt", "4a", 0, 0, 0], ["O", "4c", 0, 0.9168, 0.25], ["O", "8f", 0, 0.372, 0.5473]], "relaxed_in": "r²SCAN", "starting_structure": "a measured one from the Crystallography Open Database"}, "values": {"mean_linear_thermal_expansion_at_300_K_by_PBEsol_in_10⁻⁶/K": 7.8, "mean_linear_thermal_expansion_from_300_to_1000_K_by_PBEsol_in_10⁻⁶/K": 9.3, "mean_Grüneisen_parameter_at_300_K_by_PBEsol": 1.34, "thermal_pressure_coefficient_at_300_K_by_PBEsol_in_MPa/K": 3.72, "Reuss_bulk_modulus_at_300_K_by_PBEsol_in_GPa": "155.4 (and 163.4 at 0 K without vibrations)", "heat_capacity_at_constant_pressure_at_300_K_by_PBEsol_in_J/(K·mol_of_atoms)": 19.3, "volume_at_300_K_with_vibrations_by_PBEsol_in_Å³_per_atom": "11.41 (and 11.28 without them)", "mean_linear_thermal_expansion_at_300_K_in_the_full_quasi-harmonic_approximation_by_PBEsol_in_10⁻⁶/K": 8.1, "share_of_the_positive_part_of_the_expansion_at_300_K_that_modes_with_a_negative_Grüneisen_parameter_cancel_by_PBEsol_in_%": 0}, "notes_on_the_results": {"notes": ["Thermal expansion, quasi-harmonic to first order, in the DFT code with PBEsol, after relaxing the crystal again in that method, to 11.28 Å³ per atom. The phonons are frozen waves at 2 special wavevectors, in supercells of up to 20 atoms, with the crystal pulled and pushed by up to 0.8%. The wavevectors were chosen by the learned potentials PET-OMAD and PET-MAD, which give 8.1 and 7.0 × 10⁻⁶/K for the mean coefficient, on structures that the potentials relaxed and DFT didn't. In our tests such a set typically missed a denser one's mean coefficient by 1%, and one time in ten by 4%.", "At 300 K the mean linear coefficient is 7.8 × 10⁻⁶/K. The mean coefficient is 3.2 at 100 K, 6.2 at 200 K, 8.7 at 400 K, 9.2 at 500 K, 9.6 at 700 K, 9.9 at 1000 K and 10.0 at 1300 K, and averages 9.3 from 300 to 1000 K. The modes and the stiffness are kept as at 0 K, so a real crystal's coefficient usually rises further when hot.", "At 300 K the coefficient is the mean Grüneisen parameter, 1.34, times the heat capacity, 2.79 J/(K cm³), over three times the bulk modulus, 158.2 GPa by Reuss's bound, all at the volume that zero-point motion gives at 0 K. The first two multiply to the thermal pressure coefficient, by which the pressure rises at fixed volume: 3.72 MPa/K. The full quasi-harmonic approximation, which lets the crystal soften as it swells and here, as a simplification, takes each frequency as a straight line in the strain, gives 8.1 × 10⁻⁶/K, and in insulators tends to overshoot.", "The lowest third of the modes, at 156 cm⁻¹ on average and with 45% of their kinetic energy on Ca, have a Grüneisen parameter of 1.62, and add 3.9 × 10⁻⁶/K to the mean coefficient. For the middle third (366 cm⁻¹, 76% on O) those are 1.02 and 2.0, and for the highest (556 cm⁻¹, 94% on O) 1.28 and 1.9. In our test, a finer set of wavevectors typically moved such a parameter by under 0.1, but by up to 0.4, and a frequency by up to 6%. No mode at these wavevectors has a negative Grüneisen parameter.", "Zero-point motion changes the static crystal's volume by +0.75%, and warming to 300 K by a further +0.40%, which makes 11.41 Å³ per atom. That takes the bulk modulus from the static crystal's 163.4 GPa to 155.4. The heat capacity at 300 K is 19.1 J/(K·mol of atoms) at constant volume, and 19.3 at constant pressure.", "The calculated modes' frequencies follow, in cm⁻¹ at the volume of 0 K, with each one's Grüneisen parameter under an even pressure in brackets. At q = (0, 0, 1/2), which stands for 50.0% of the zone: 2 × 55 (1.11), 2 × 67 (1.47), 2 × 133 (1.48), 2 × 156 (2.19), 2 × 231 (1.93), 2 × 244 (1.80), 2 × 285 (1.03), 2 × 341 (0.90), 2 × 410 (0.82), 2 × 500 (1.60), 2 × 513 (1.01), 2 × 533 (1.47), 2 × 535 (1.13), 2 × 555 (0.97), 2 × 657 (1.52). At q = (1/2, 1/2, 1/2), which stands for 50.0% of the zone: 2 × 160 (0.53), 2 × 163 (2.86), 2 × 165 (1.46), 2 × 189 (1.47), 2 × 259 (0.94), 2 × 275 (0.85), 2 × 313 (1.26), 2 × 388 (0.87), 2 × 418 (0.85), 2 × 483 (1.36), 2 × 485 (1.50), 2 × 513 (1.24), 2 × 540 (1.04), 2 × 563 (1.32), 2 × 647 (1.54). Here q is in the reciprocal axes of the conventional cell.", "In DFT the crystal is stable at the wavevectors that were calculated, near the volume that zero-point motion gives it, and hasn't been tested elsewhere. It is stable throughout the zone in the learned potentials PET-OMAD, PET-MAD and PET-OMat, on structures that the potentials relaxed and DFT didn't. Left out are defects, melting and other changes of phase, and any anharmonicity beyond the modes' shift with strain."], "on_the_method": {"caveats": ["The wavevectors were chosen by the learned potentials PET-OMAD and PET-MAD, which give 8.1 and 7.0 × 10⁻⁶/K for the mean coefficient, on structures that the potentials relaxed and DFT didn't. In our tests such a set typically missed a denser one's mean coefficient by 1%, and one time in ten by 4%.", "For the middle third (366 cm⁻¹, 76% on O) those are 1.02 and 2.0, and for the highest (556 cm⁻¹, 94% on O) 1.28 and 1.9. In our test, a finer set of wavevectors typically moved such a parameter by under 0.1, but by up to 0.4, and a frequency by up to 6%."]}}, "run_times": {"this_calculation": ["PBEsol single point, 30 runs: from 4 s (10 atoms, 96 k-points) to 24 s (20 atoms, 108 k-points) on 4 vCPUs (AMD EPYC), summing to 5.4 min.", "PBEsol single point, 16 runs (20 atoms, 120 k-points): 8 to 28 s each on 16 vCPUs, summing to 3.8 min.", "PBEsol relaxation (10 atoms, 96 k-points, 6 steps): 5 s on 4 vCPUs (AMD EPYC).", "The learned potential PET-OMAD, relaxation, and quasi-harmonic phonons in supercells (10-atom unit cell): 90 s on 4 vCPUs (AMD EPYC).", "The learned potential PET-MAD, relaxation, and quasi-harmonic phonons in supercells (10-atom unit cell): 2.1 min on 4 vCPUs (AMD EPYC).", "The learned potential PET-OMat, relaxation, and quasi-harmonic phonons in supercells (10-atom unit cell): 84 s on 4 vCPUs (AMD EPYC).", "Together these used 1.7 vCPU-hours."]}}